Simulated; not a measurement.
{"material": "amorphous SiO₂/largely crystalline HfO₂ with an oxide layer of 75% Pm and 25% Pb", "family": "dipole layers between amorphous silica and largely crystalline hafnia", "design": {"dopant": "Pm", "codopant": "Pb", "share": 25}, "added_cations_1e14_per_cm2": {"Pb": 1.81, "Pm": 5.44}, "method": "Learned potentials made this structure. NEP89 quenched the two films, and PET-MAD relaxed them, and then, with every mass set to 25 u, melted the middle of the stack at 5000 K, held it at 3200 K for 4.5 ps, cooled it to 1400 K in 9 ps and then to 100 K, and relaxed it. r²SCAN in our DFT code at 500 eV (PAW, Γ point, dipole correction) then relaxed it for up to 12 steps, towards 0.12 eV/Å. Atoms tagged 0 stayed where the potentials put them, and those tagged 2 moved as one body. The undoped stacks' and crystalline oxides' values were calculated beforehand in our DFT code, with the same PAW files. A threshold shift is the vacuum step of a blank, which is the same stack with a layer of HfO₂, less this stack's. The learned potential is poor for open 4f shells, so it melted La in place of Pm, and only the DFT relaxation tells the two apart. There Pm is trivalent, with its 4f electrons held in the core, so their levels are left out of the gap.", "check_against_measurements": "This method missed its check: for six elements, differences between mean shifts were 0.32 V off, where 0.25 was allowed and predicting no change gives 0.44. That supports a large change's direction, and not its size. The other quantities are unchecked. No measured shift was compared for Pb. No measured shift was compared for Pm.", "limits": "There is no silicon channel, gate metal or fixed charge, and the layer was put at the interface by hand. The potentials have no explicit long-range electrostatics. PET-MAD's energies favour large dipoles more than r²SCAN's do, so it probably exaggerates differences between layers. The slab's free faces can set its gap. The melt's height is fixed by an assumed volume for each oxide, which the added thickness mostly repeats.", "note": "This is one small glass. Its step scatters from glass to glass by 0.6 to 1.2 V, depending on the layer, so only the mean of many is a prediction. A state's shares are as our DFT code divides it among the atoms, and another division would give other shares.", "caution": "Some of these results are doubtful; see the notes after them.", "zero_of_the_shifts": "The blank only adds HfO₂ to HfO₂, which should shift nothing, yet its vacuum step lies 0.26 ± 0.05 V from that of the stack with no layer, for an unknown cause. So the zero of these shifts is unsure by about that much, and those from the blank were mostly more negative than the measured ones.", "threshold_shift_of_all_cells_V": {"mean": -0.621, "standard_error": 0.069, "cells": 128, "mean_from_the_stack_with_no_layer": -0.356}, "r2SCAN": {"vacuum_step_hafnia_less_silica_eV": -0.493, "slab_gap_eV": 3.031, "highest_filled_state_shares": {"Si": 0.0, "O": 0.94, "Hf": 0.05, "Pm": 0.01, "Pb": 0.0}, "lowest_empty_state_shares": {"Si": 0.02, "O": 0.34, "Hf": 0.0, "Pm": 0.0, "Pb": 0.64}, "threshold_shift_V": -1.528, "largest_force_left_eV_per_angstrom": 0.1, "dopants": {"Pb": {"effective_coordination_number": 3.04, "oxygen_bond_angstrom": 2.298, "share_of_its_oxygens_on_Si": 0.86, "share_of_its_oxygens_on_Hf": 0.29}, "Pm": {"effective_coordination_number": 5.6, "oxygen_bond_angstrom": 2.374, "share_of_its_oxygens_on_Si": 0.62, "share_of_its_oxygens_on_Hf": 0.5}}, "Si_O_Si_bridges": 37, "oxygens_on_one_Si": 22, "O_O_bonds": 0}, "structure_from_the_learned_potentials": {"cell_angstrom": [10.5, 10.5, 29.0], "elements": "Si O O Si O O Si O O O O O O O O O O O Si Si O Si O O O O Si Si O O Si O O Si Si O Si O Si Si O O O O Si Si O O O O O O O Si Si O O O Si Si Si O O Si O O O Si O O O Si O Hf Hf O Hf O O O Hf O O Hf O O O O O O Hf Hf Hf O O O O Hf O Hf Hf O O Hf Hf O O Hf O Hf Hf O Hf O Hf O Hf O O O O O Hf O O Hf O O O Hf O O O O O O O O O O O Hf O Hf O O O O O O Pm Pb O O Pm Pb O Pm Pm O Pm Pm O", "tags": "1101100101110010011011110110010001000101000001111001001000110110100010101112221221122122211212112222111212211222211211112211221211212112212211121111111111111111111", "positions_angstrom": [[2.68, 1.118, 14.427], [3.763, 6.812, 9.482], [6.627, 9.704, 5.173], [9.498, 2.212, 11.611], [6.353, 7.871, 9.647], [6.718, 4.893, 7.367], [4.509, 2.993, 8.08], [5.883, 2.917, 8.939], [7.6, 8.615, 7.465], [0.373, 2.573, 12.482], [7.587, 2.357, 17.643], [8.817, 9.272, 9.696], [5.556, 5.339, 5.03], [1.045, 4.351, 5.69], [4.201, 9.551, 9.532], [8.348, 3.036, 8.03], [1.243, 9.675, 5.304], [7.73, 3.473, 15.227], [7.573, 4.781, 11.513], [0.204, 8.68, 6.08], [8.015, 9.263, 14.415], [6.919, 3.505, 16.65], [2.22, 10.08, 14.082], [8.411, 6.037, 12.111], [4.457, 6.346, 7.149], [8.41, 3.398, 11.868], [4.752, 8.048, 10.005], [7.862, 9.688, 6.25], [9.864, 2.401, 5.993], [0.386, 4.605, 10.189], [4.021, 10.445, 8.19], [7.293, 3.114, 5.582], [2.915, 6.08, 5.056], [0.712, 3.147, 9.631], [3.371, 5.82, 8.212], [4.822, 3.277, 6.5], [7.117, 3.914, 8.611], [9.073, 7.079, 8.895], [1.555, 5.878, 5.946], [10.468, 5.366, 15.516], [3.652, 4.265, 8.629], [3.831, 10.454, 5.069], [1.917, 5.953, 7.527], [3.85, 1.557, 8.279], [6.113, 4.17, 6.028], [1.987, 2.84, 12.102], [10.491, 8.772, 15.128], [6.165, 4.86, 12.314], [7.652, 4.804, 17.467], [1.891, 1.73, 5.922], [5.171, 9.845, 7.208], [2.014, 2.554, 10.483], [8.015, 0.734, 6.738], [0.844, 2.901, 6.427], [9.097, 9.414, 15.598], [9.223, 9.119, 5.572], [2.683, 10.059, 7.354], [0.941, 3.118, 8.04], [10.177, 8.343, 9.137], [7.808, 8.148, 8.964], [2.395, 0.167, 5.867], [4.515, 8.058, 11.588], [8.592, 8.85, 17.081], [8.362, 2.306, 6.559], [0.689, 8.052, 10.332], [4.749, 7.971, 5.15], [0.517, 7.113, 5.689], [4.431, 6.442, 5.535], [7.435, 4.801, 9.9], [0.293, 8.938, 7.687], [9.991, 2.103, 10.077], [5.069, 9.499, 5.609], [0.453, 9.358, 18.148], [6.409, 1.817, 19.571], [9.376, 0.06, 18.268], [3.71, 9.103, 22.151], [4.828, 7.354, 22.44], [6.193, 0.352, 23.912], [3.32, 5.787, 17.421], [3.709, 5.608, 22.151], [4.825, 0.353, 22.437], [10.166, 1.927, 18.359], [9.355, 0.442, 16.149], [7.491, 9.097, 23.54], [3.71, 2.106, 22.149], [10.312, 7.48, 20.41], [8.961, 5.6, 22.152], [6.237, 2.098, 21.954], [8.635, 0.347, 23.962], [10.41, 4.062, 16.541], [8.252, 6.896, 17.53], [2.243, 9.102, 23.544], [9.187, 3.704, 18.441], [3.386, 3.855, 23.964], [1.35, 6.197, 15.45], [2.239, 4.405, 19.511], [8.635, 3.846, 23.961], [4.825, 3.856, 22.437], [8.64, 7.349, 23.968], [7.488, 2.097, 23.538], [1.231, 8.976, 19.905], [5.518, 5.888, 18.372], [2.373, 0.147, 19.859], [2.24, 2.104, 23.539], [3.738, 5.739, 19.41], [0.944, 3.854, 23.913], [8.962, 9.097, 22.151], [0.711, 5.709, 19.884], [5.045, 1.972, 18.27], [10.079, 7.349, 22.443], [10.075, 3.849, 22.438], [0.991, 9.092, 21.96], [7.49, 5.598, 23.54], [7.545, 7.31, 19.44], [6.197, 8.925, 19.773], [3.392, 7.356, 23.97], [1.236, 1.87, 19.74], [4.976, 4.22, 20.302], [3.844, 1.187, 15.533], [7.624, 3.649, 19.867], [6.239, 9.095, 21.956], [6.198, 7.349, 23.914], [4.726, 7.064, 16.698], [5.428, 3.872, 16.264], [6.194, 3.852, 23.912], [2.24, 5.604, 23.543], [9.227, 6.38, 15.808], [0.987, 2.097, 21.956], [2.284, 2.017, 18.083], [1.822, 8.133, 14.955], [6.238, 5.599, 21.955], [4.739, 6.376, 14.725], [0.988, 5.598, 21.958], [10.312, 0.274, 20.258], [7.563, 0.049, 19.246], [3.386, 0.355, 23.962], [8.96, 2.096, 22.148], [5.219, 0.219, 20.284], [0.949, 7.348, 23.919], [0.944, 0.354, 23.913], [5.005, 7.266, 20.404], [6.641, 5.416, 19.923], [10.325, 3.784, 20.236], [10.076, 0.348, 22.438], [2.934, 1.767, 12.88], [10.113, 4.768, 14.041], [2.247, 7.167, 19.655], [2.044, 7.481, 13.018], [5.231, 8.72, 18.065], [2.311, 4.382, 12.44], [9.815, 2.376, 14.825], [2.313, 9.373, 11.747], [9.754, 5.704, 18.504], [1.583, 2.163, 15.033], [3.744, 0.135, 17.761], [7.65, 9.696, 12.341], [8.961, 0.928, 12.412], [7.255, 5.689, 14.468], [3.161, 3.488, 16.646], [3.281, 8.465, 16.245], [0.29, 5.931, 11.97], [4.044, 5.943, 12.681], [6.727, 7.038, 16.265]]}, "structure_after_r2SCAN": {"cell_angstrom": [10.5, 10.5, 29.0], "elements": "Si O O Si O O Si O O O O O O O O O O O Si Si O Si O O O O Si Si O O Si O O Si Si O Si O Si Si O O O O Si Si O O O O O O O Si Si O O O Si Si Si O O Si O O O Si O O O Si O Hf Hf O Hf O O O Hf O O Hf O O O O O O Hf Hf Hf O O O O Hf O Hf Hf O O Hf Hf O O Hf O Hf Hf O Hf O Hf O Hf O O O O O Hf O O Hf O O O Hf O O O O O O O O O O O Hf O Hf O O O O O O Pm Pb O O Pm Pb O Pm Pm O Pm Pm O", "tags": "1101100101110010011011110110010001000101000001111001001000110110100010101112221221122122211212112222111212211222211211112211221211212112212211121111111111111111111", "positions_angstrom": [[2.78, 1.206, 14.33], [3.765, 6.809, 9.481], [6.627, 9.704, 5.173], [9.556, 2.277, 11.618], [6.363, 7.84, 9.616], [6.718, 4.893, 7.367], [4.509, 2.993, 8.08], [5.882, 2.921, 8.939], [7.6, 8.615, 7.465], [0.464, 2.616, 12.454], [7.661, 2.396, 17.349], [8.824, 9.247, 9.694], [5.556, 5.339, 5.03], [1.045, 4.351, 5.69], [4.214, 9.543, 9.518], [8.348, 3.036, 8.03], [1.243, 9.675, 5.304], [7.95, 3.64, 14.994], [7.643, 4.847, 11.475], [0.204, 8.68, 6.08], [7.926, 9.276, 14.155], [7.057, 3.573, 16.362], [2.242, 10.194, 13.967], [8.52, 6.062, 12.086], [4.457, 6.346, 7.149], [8.444, 3.446, 11.819], [4.772, 8.044, 9.984], [7.862, 9.688, 6.25], [9.864, 2.401, 5.993], [0.387, 4.64, 10.168], [4.021, 10.445, 8.19], [7.293, 3.114, 5.582], [2.915, 6.08, 5.056], [0.721, 3.182, 9.629], [3.371, 5.82, 8.212], [4.822, 3.277, 6.5], [7.117, 3.914, 8.611], [9.086, 7.066, 8.848], [1.555, 5.878, 5.946], [10.528, 5.44, 15.352], [3.652, 4.265, 8.629], [3.831, 10.454, 5.069], [1.917, 5.953, 7.527], [3.85, 1.557, 8.279], [6.113, 4.17, 6.028], [2.067, 2.927, 12.037], [10.444, 8.845, 14.747], [6.204, 4.991, 12.228], [7.677, 4.856, 17.304], [1.891, 1.73, 5.922], [5.171, 9.845, 7.208], [2.051, 2.601, 10.43], [8.015, 0.734, 6.738], [0.844, 2.901, 6.427], [9.072, 9.494, 15.268], [9.223, 9.119, 5.572], [2.683, 10.059, 7.354], [0.941, 3.118, 8.04], [10.178, 8.321, 9.135], [7.824, 8.127, 8.955], [2.395, 0.167, 5.867], [4.556, 8.067, 11.563], [8.623, 8.916, 16.763], [8.362, 2.306, 6.559], [0.695, 8.017, 10.32], [4.749, 7.971, 5.15], [0.517, 7.113, 5.689], [4.431, 6.442, 5.535], [7.456, 4.835, 9.864], [0.293, 8.938, 7.687], [10.02, 2.123, 10.08], [5.069, 9.499, 5.609], [0.471, 9.368, 17.824], [6.452, 1.862, 19.275], [9.412, 0.1, 17.948], [3.784, 9.1, 21.857], [4.901, 7.352, 22.146], [6.266, 0.349, 23.618], [3.412, 5.72, 17.13], [3.782, 5.605, 21.857], [4.899, 0.351, 22.143], [10.228, 1.944, 18.055], [9.359, 0.523, 15.8], [7.565, 9.094, 23.246], [3.784, 2.103, 21.855], [10.37, 7.475, 20.115], [9.034, 5.598, 21.858], [6.31, 2.095, 21.66], [8.709, 0.345, 23.668], [10.447, 4.125, 16.355], [8.326, 6.957, 17.27], [2.316, 9.099, 23.25], [9.255, 3.725, 18.195], [3.46, 3.852, 23.67], [1.307, 6.406, 15.494], [2.313, 4.399, 19.218], [8.709, 3.843, 23.667], [4.899, 3.853, 22.143], [8.714, 7.346, 23.674], [7.561, 2.094, 23.244], [1.253, 8.965, 19.588], [5.556, 5.937, 18.106], [2.441, 0.08, 19.567], [2.314, 2.101, 23.245], [3.792, 5.751, 19.141], [1.018, 3.851, 23.619], [9.036, 9.094, 21.857], [0.784, 5.707, 19.594], [5.077, 2.064, 17.969], [10.153, 7.346, 22.149], [10.149, 3.846, 22.144], [1.065, 9.09, 21.666], [7.564, 5.595, 23.246], [7.602, 7.341, 19.169], [6.273, 8.943, 19.5], [3.465, 7.353, 23.676], [1.289, 1.843, 19.453], [5.053, 4.222, 20.001], [3.971, 1.176, 15.409], [7.684, 3.632, 19.626], [6.312, 9.092, 21.662], [6.272, 7.346, 23.62], [4.755, 7.122, 16.48], [5.586, 3.926, 15.883], [6.268, 3.849, 23.618], [2.313, 5.601, 23.249], [9.192, 6.367, 15.518], [1.06, 2.095, 21.662], [2.367, 1.956, 17.861], [1.806, 8.234, 14.846], [6.312, 5.596, 21.661], [4.82, 6.47, 14.52], [1.062, 5.595, 21.664], [10.366, 0.257, 19.948], [7.615, 0.088, 18.95], [3.46, 0.352, 23.668], [9.033, 2.094, 21.854], [5.267, 0.251, 19.962], [1.022, 7.346, 23.625], [1.018, 0.351, 23.619], [5.068, 7.277, 20.12], [6.711, 5.418, 19.615], [10.401, 3.783, 19.951], [10.15, 0.345, 22.144], [3.049, 1.866, 12.793], [10.437, 4.809, 13.867], [2.3, 7.172, 19.339], [2.09, 7.488, 12.941], [5.287, 8.782, 17.82], [2.402, 4.48, 12.307], [10.01, 2.497, 14.717], [2.308, 9.403, 11.695], [9.801, 5.734, 18.254], [1.763, 2.31, 14.97], [3.837, 0.141, 17.603], [7.465, 10.041, 12.234], [9.038, 1.026, 12.483], [7.206, 5.767, 14.314], [3.447, 3.392, 16.57], [3.289, 8.552, 16.117], [0.369, 5.985, 11.913], [4.088, 6.015, 12.559], [6.759, 7.103, 16.08]]}, "notes_on_the_results": {"known_limit": "Where our DFT code holds a lanthanide's 4f shell in the core, it uses pslibrary's PAW files with an added f projector. That projector was set by agreement with VASP, so a repeat in VASP isn't wholly independent. "}, "run_times": ["melt and quench of 2 cells with the learned potential PET-MAD, 64 runs (163 atoms): 2,333 to 4,987 s each on 4 vCPUs (AMD EPYC, Intel Xeon).", "r²SCAN relaxation in our DFT code, 128 runs (163 atoms): 156 to 1,598 s each on 16 vCPUs (AMD EPYC, Intel Xeon).", "HSE06 single point in our DFT code, 4 runs (163 atoms): 1,265 to 1,348 s each on 16 vCPUs (AMD EPYC, Intel Xeon)."]}